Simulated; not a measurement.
{"formula": "CrPSe3", "space_group": "Pnma", "property": "electric field gradients and quadrupole couplings", "method": {"name": "r²SCAN+rVV10", "program": "dft", "known_error": "In our tests on 74 crystals, none a known magnet or with a U, 83 quadrupole couplings lay typically 10% from the measured ones, but small ones can be far off, and in four salts with nearly degenerate d orbitals Fe's Mössbauer splittings were mostly 1.6 to 3 times too large."}, "notes": ["The gradients are for atoms at rest. Vzz is the tensor's principal value of largest size. A coupling is the size of eQVzz/h, for the isotope's tabulated quadrupole moment Q (Stone, IAEA, INDC(NDS)-0833, 2021). A site's number counts its element's sites in the structure's order.", "The gradients are those of the magnetic state, whose order, uneven filling of the orbitals or slight distortion can give a site a gradient or an asymmetry that the structure's symmetry forbids. Where it makes a site's atoms differ, the largest is given. An NQR line leaves out the hyperfine field of that order, which would split it.", "The remaining notes are on the crystal's structure and ground state.", "Without a U, the gap in r²SCAN+rVV10 of a compound with moments on an open d shell can be several times too narrow.", "r²SCAN+rVV10 can choose the wrong magnetic order, or give one to a crystal that really has none."], "caution": "The crystal's structure or ground state is in some doubt; see the notes after the results.", "structure": {"cell": {"a": 10.682, "b": 3.608, "c": 11.191}, "sites": [["Cr", "4c", -0.1252, 0.25, 0.0748], ["P", "4c", 0.358, 0.25, 0.7847], ["Se", "4c", 0.1432, 0.25, 0.7647], ["Se", "4c", 0.1342, 0.25, 0.4281], ["Se", "4c", 0.3902, 0.75, 0.5817]], "relaxed_in": "r²SCAN+rVV10", "starting_structure": "a calculated one from the Alexandria database"}, "values": {"sites": {"Cr": {"Vzz_1e21_V_per_m2": 0.95, "asymmetry": 0.32, "Vzz_axis": "at 37° to its shortest bond (to Se)", "isotope": "53Cr", "quadrupole_coupling_size_MHz": 3.43, "highest_NQR_line_MHz": 1.75}, "P": {"Vzz_1e21_V_per_m2": -6.63, "asymmetry": 0.15}, "Se1": {"Vzz_1e21_V_per_m2": 36.7, "asymmetry": 0.03}, "Se2": {"Vzz_1e21_V_per_m2": -29.8, "asymmetry": 0.6}, "Se3": {"Vzz_1e21_V_per_m2": 6.19, "asymmetry": 0.74}}}, "ground_state": {"method": "r²SCAN+rVV10", "program": "dft", "energy_above_hull_meV_per_atom": 31, "magnetic_order": "ferromagnetic", "kind_of_order_is_decided_in_this_method": false}, "notes_on_the_results": {"notes": ["By Löwdin's projections, Cr's d orbitals hold 4.76 electrons, and dxy + dx²−y² − (dxz + dyz)/2 − dz² is +0.05, with z along the axis of Vzz. These counts move charge from anions to cations, so they compare only between sites with like neighbours, and to about 0.03 electron. A positive imbalance makes Vzz more positive, but uneven p orbitals, which aren't counted, often outweigh it.", "The remaining notes are on the crystal's structure and ground state.", "The crystal's relaxation moved far from the starting structure."]}, "run_times": {"this_property": ["r²SCAN+rVV10 single point with electric field gradients (40 atoms, 48 k-points, spin-polarised): 3.4 min on 16 vCPUs (Intel Xeon).", "r²SCAN+rVV10 single point (40 atoms, 48 k-points, spin-polarised): 4.4 min on 16 vCPUs (Intel Xeon).", "Together these used 2.1 vCPU-hours."]}}